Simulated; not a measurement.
{"formula": "Na2ZnBr4", "space_group": "Pnma", "property": "Bader charges", "method": {"name": "r²SCAN+rVV10, with Bader's analysis of the density", "program": "our DFT code", "known_error": "In our tests on over 100 crystals, our DFT code's and VASP's mean charges of an element differed by 0.01 e in the median, and by about 0.3 e at most, in perchlorates, where our DFT code's match a calculation with all the electrons."}, "notes": ["A Bader charge is not an oxidation state: in a salt it's usually smaller, and in an alloy it also counts how the atoms share the space.", "Our own script averages the atoms' charges, and gives any maximum of the density on a bond between two like atoms of a non-metal or metalloid to those atoms.", "The remaining notes are on the crystal's structure and ground state.", "The gap of a halide in r²SCAN+rVV10 is typically 25 to 35% too narrow, by our tests."], "caution": "The crystal's structure or ground state is in some doubt; see the notes after the results.", "structure": {"cell": {"a": 14.264, "b": 8.386, "c": 6.713}, "sites": [["Na", "4a", 0, 0, 0], ["Na", "4c", 0.2323, 0.25, 0.4897], ["Zn", "4c", 0.4101, 0.25, 0.9033], ["Br", "4c", 0.0671, 0.25, 0.7378], ["Br", "4c", 0.4094, 0.25, 0.258], ["Br", "8d", 0.1671, 0.5216, 0.254]], "relaxed_in": "r²SCAN+rVV10", "starting_structure": "a measured one from the Crystallography Open Database"}, "values": {"mean_charges_e": {"Na": 0.87, "Zn": 1.03, "Br": -0.69}, "mean_basin_volumes_Å3": {"Na": 9.5, "Zn": 13.8, "Br": 41.6}}, "ground_state": {"method": "r²SCAN+rVV10", "program": "our DFT code", "energy_above_hull_meV_per_atom": 0, "magnetic_order": "none"}, "notes_on_the_results": {"notes": ["The remaining notes are on the crystal's structure and ground state.", "Learned potentials relaxed some other structures of this formula and put them higher, and DFT didn't calculate them, so one may still be lower."]}, "run_times": {"this_property": ["Our DFT code, r²SCAN+rVV10 single point with Bader charges (28 atoms, 48 k-points): 24 s on 16 vCPUs (AMD EPYC)."]}}